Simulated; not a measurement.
{"formula": "BaScIrO6", "space_group": "P312", "property": "refractive index and optical absorption", "method": {"name": "r²SCAN by independent particles, moved to HSE06's gap, without excitons, local fields, phonons or spin–orbit coupling", "program": "dft", "known_error": "In our test on PbTe, whose gap spin–orbit coupling nearly closes, this method falsely made it a solar cell of 28% efficiency."}, "notes": ["Spin–orbit coupling, which is left out, may change the gap and this spectrum.", "The onsets share the error of HSE06's gap. In our one test on a magnet of a 4d or 5d metal HSE06's gap was about 2 eV wider than the measured one, and in 44 magnetic insulators of 3d metals it missed by 0.7 eV on average.", "The remaining notes are on the crystal's structure and ground state.", "The ground state's two gaps alone don't show whether spin–orbit coupling has inverted the bands.", "The magnetic orders were compared without spin–orbit coupling, which is strong on Ir, and can change which is lowest.", "r²SCAN can choose the wrong magnetic order, or give one to a crystal that really has none."], "caution": "Some of these results are doubtful; see the notes after them.", "values": {"refractive_index_at_long_wavelengths": 2.74, "electronic_permittivity": 7.49, "refractive_index_at_589_nm": 2.46, "refractive_index_at_589_nm_by_polarisation": {"across c": 2.47, "along c": 2.43}, "birefringence_at_long_wavelengths": 0.645, "birefringence_at_589_nm": 1.269, "abbe_number": null, "onset_of_direct_absorption_at_1_per_μm_eV": 1.37, "onset_above_band_gap_eV": 0.11, "onset_of_direct_absorption_at_10_per_μm_eV": 1.4, "direct_absorption_at_589_nm_per_μm": 1.6, "efficiency_of_an_ideal_solar_cell_0.5_μm_thick_by_direct_absorption_percent": 29.6}, "structure": {"cell": {"a": 5.344, "c": 5.682}, "sites": [["Ba", "1a", 0, 0, 0], ["Sc", "1d", "1/3", "2/3", 0.5], ["Ir", "1f", "2/3", "1/3", 0.5], ["O", "6l", 0.3943, 0.027, 0.6916]], "relaxed_in": "r²SCAN", "starting_structure": "a calculated one from the Alexandria database"}, "ground_state": {"method": "r²SCAN", "program": "dft", "energy_above_hull_meV_per_atom": 102, "magnetic_order": "antiferromagnetic"}, "notes_on_the_results": {"notes": ["Spin–orbit coupling takes much of r²SCAN's gap, so this spectrum, which lacks it, may be far from the real one.", "Every transition is moved up by 1.14 eV, which makes the least direct gap 1.37 eV, as in HSE06. The band gap in HSE06 is 1.26 eV, and without phonons nothing is absorbed between the two.", "The transition across r²SCAN's least direct gap is forbidden or nearly so: its Kane energy 2|p|²/m is under 0.01 eV. No transition at that point up to 3.0 eV higher has a mean Kane energy of 1 eV. But absorption is strong just above that gap, so the transition across the least direct gap doesn't describe the edge.", "The polarisations' onsets lie close together: their spread, from where one reaches 1 per μm to where all do, is 0.01 eV.", "Up to 8 eV, the mean ε₂, smoothed by 0.1 eV, has 6 peaks, of which the lowest in energy and the most prominent are 14 at 1.5 eV, 4.2 at 2.3 eV, 8.6 at 3.6 eV and 1.6 at 5.1 eV.", "Light of 589 nm lies above the direct gap, so the index there is the real part of a complex one, which we haven't tested and which can change fast with the wavelength. The mean index doesn't rise from 656 nm to 486, where it is 2.50 and 2.31, so it has no Abbe number.", "Sunlight (AM1.5G) offers 37.1 mA/cm² above the band gap of 1.26 eV, of which a film 500 nm thick on a mirror, with no reflection at its front, absorbs 33.4 by direct transitions. With only the radiative loss of a perfect absorber with that gap, a film's efficiency would be 29.6%. That is as uncertain as the absorption near the edge.", "The shift exceeds the gap that it corrects, so the strength of the absorption near the edge is uncertain. Where that absorption is strong, the index is uncertain too, even at long wavelengths. In a magnet one shift for all transitions is crude, and those within an ion's own shell, which colour many such crystals, are missing. Its magnetic order, with its orbitals, has less symmetry than the given structure, and so adds to any difference between polarisations. Domains, or warmth, would average that part out. If p, d or f levels of Ir form a band edge, spin–orbit coupling mixes them, which can brighten a weak or forbidden transition, though not one that parity forbids.", "The order of its spins splits polarisations that the given structure makes alike, so the spread of the onsets is unsure, and the birefringence may owe something to that order.", "HSE06 can hold up moments and open a false gap in a compound of a 4d or 5d metal that is really a metal, as many ruthenates and molybdates are.", "The remaining notes are on the crystal's structure and ground state.", "A distortion to a lower symmetry strains the crystal by up to 0.9% and shifts atoms by up to 0.04 Å, which is averaged out in the structure that is given.", "Without a U, the gap in r²SCAN of a compound with moments on an open d shell can be several times too narrow."]}, "run_times": {"this_property": ["HSE06 single point with band energies (18 atoms, 24 k-points, bands at 5 k-points, spin-polarised): 74 s on 16 vCPUs (AMD EPYC).", "r²SCAN single point with independent-particle optics (18 atoms, 128 k-points, 163 bands, k·p interpolation between the k-points, spin-polarised): 2.0 min on 16 vCPUs (AMD EPYC).", "r²SCAN single point with independent-particle optics (18 atoms, 128 k-points, 1 k-point for the optics, 52 empty bands, spin-polarised): 60 s on 16 vCPUs (AMD EPYC).", "Together these used 68 vCPU-minutes."]}}